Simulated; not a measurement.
{"subject": "InGaZnO₄ with Sb on 6.25% of the Zn sites (7.7×10²⁰ cm⁻³)", "series": ["Dopants on 6.25% of the Zn sites of InGaZnO₄ (7.7×10²⁰ cm⁻³)", "Sb on Zn in InGaZnO₄"], "host": {"name": "InGaZnO₄", "space_group": "R3m", "conventional_vectors_ang": {"a": [-1.655, 2.867, 0.0], "b": [3.311, 0.0, 0.0], "c": [0.0, 0.0, -25.765]}, "about": "Its lattice was relaxed beforehand in our DFT code, with r²SCAN. It's a crystal with its Ga and Zn in separate layers. Real IGZO has those mixed, and in transistors is mostly amorphous.", "conduction_edge_at": "Γ", "valence_edge_at": "0.33 of the way from Γ to Z"}, "cell": {"about": "One neutral dopant in a periodic cell with the undoped lattice, so the dopants form an ordered array, all of them substitutional, with no pairs, clusters or compensating defects. It doesn't show whether so much can be dissolved, or how much of it would be active in a real sample. In particular, one neutral dopant can't form a negative DX centre by taking another's electron.", "formula": "Zn15In16Ga16O64Sb", "nearest_dopants_apart_ang": 11.5, "vectors_ang": [[-6.621, 3.823, 8.588], [6.621, 3.823, 8.588], [0.0, 7.646, -8.588]]}, "structure": {"method": "r²SCAN in VASP 6.6.1 (our patched build), on a k-mesh of 3×3×3, through Γ, with our own optimiser. PBEsol first relaxed 6 starts with no symmetry in a cell of 63 atoms: the dopant on its site, with its neighbours moved out or in, with a bond broken in either of two ways, and shaken. r²SCAN then relaxed the lowest few there, each with the symmetry that it nearly had, and the best once more with no symmetry and a bond stretched. That search was repeated in a cell of 28 atoms, where free electrons cost more, and its best form, if new, was tried too. The lowest, and up to five others that might be lower at this concentration, were then relaxed in this cell. A form with less symmetry is taken only if it's lower by about 0.03 eV. In r²SCAN, a dopant whose valence differs from the replaced atom's began with a moment, and unless one is given lost it, or was lower without it. A hybrid's own relaxation, which wasn't run, might trap a carrier that this leaves free.", "known_error": "The search can miss a lower form for a dopant with two or more spare electrons. ", "site": "Zn site, beside 4 O", "point_group": "m", "keeps_the_site's_symmetry": false, "dopant's_move_ang": 0.28, "bonds_ang": ["O 2.059", "O 2.119", "O 2.166", "O 2.166"], "the_replaced_atom's_bonds_ang": ["O 1.969", "O 1.993", "O 1.993", "O 1.993"], "atoms_near_the_dopant_ang": ["Sb 0.000 0.000 0.000", "O 0.000 2.000 0.491", "O 0.000 0.371 -2.086", "O 1.928 -0.717 0.677", "O -1.928 -0.717 0.677", "O 0.000 0.181 2.396", "Zn -1.710 -2.633 0.015", "Zn 1.710 -2.633 0.015", "Ga 1.744 -0.713 2.639", "Ga -1.744 -0.713 2.639", "Ga 0.000 2.117 2.601", "Zn -3.453 0.315 -0.024", "Zn 3.453 0.315 -0.024", "Zn 1.681 3.120 -0.002", "Zn -1.681 3.120 -0.002", "O 0.000 -3.502 0.577", "In 1.679 -0.661 -3.107", "In -1.679 -0.661 -3.107", "O -1.658 -2.536 -1.951", "O 1.658 -2.536 -1.951", "In 0.000 2.252 -3.106", "O -3.299 0.287 -1.969", "O 3.299 0.287 -1.969", "O -1.673 -2.609 2.551", "O 1.673 -2.609 2.551", "O 3.336 2.189 0.582", "O -3.336 2.189 0.582", "O 1.651 3.136 -1.960", "O -1.651 3.136 -1.960"], "other_forms": [{"energy_over_it_eV": 0.02, "site": "Zn site, beside 4 O", "point_group": "1", "keeps_the_site's_symmetry": false, "dopant's_move_ang": 0.19, "bonds_ang": ["O 2.062", "O 2.075", "O 2.107", "O 2.318"]}], "notes": ["Another site or form lies close, and the other methods might prefer it."]}, "lattice_strain": {"method": "r²SCAN in VASP 6.6.1 (our patched build): the doped cell's stress, less the undoped cell's and corrected for the plane waves' cutoff and the forces left on its atoms, over the host's stiffness. This is the strain that would free the cell, to first order, averaged over the dopant's orientations. It includes the free carriers' own effect. The bands below are at the undoped lattice, and the gap's further change is the undoped host's under this strain, in r²SCAN.", "known_error": "Against measured lattices, for 17 dopants in Si, Ge, diamond, GaAs, GaSb and two oxides, the median error in the strain over the dopants' density was 0.25 Å³, or 9%, with every sign right, which passed our check. In those oxides, Nb's in SrTiO₃ was 1% too large, and Sn's in In₂O₃ 37% too small. It has no layered host.", "mean_linear_strain_percent": 0.353, "by_axis_percent": {"across c": 0.222, "along c": 0.614}, "linear_strain_over_the_dopants'_density_ang3": 4.6, "gap's_further_change_eV": -0.047}, "bands": {"method": "Each method is a self-consistent run in VASP 6.6.1 (our patched build) on the structure above, with a Gaussian smearing of 0.08 eV and no spin–orbit coupling. Our own script unfolds its orbitals by projecting them on the host's Bloch states. A doped cell's band edge is where most of the weight of the host's edge state has gone, so the dopant's own states may lie in the gap beyond it. Where the dopant splits degenerate states, an edge or valley is the mean of those that fold onto one k-point of the cell. Changes are from the same cell with no dopant, and an edge's own shift is against the mean potential at the cores of the host's atoms beyond the dopant's neighbours. A share on an atom is that of the weight within all the atoms' spheres. Carriers count as free where over half of their orbital (or 35%, if that gives a whole number of them) lies on the host's few states nearest the edge, or nearly all on its nearest dozen, and the edge itself holds some. Two filled orbitals that share one such state evenly count as one. The plane waves reach 430 eV, with the PAW files Ga_d_GW, In_d_GW, O_GW, Sb_GW and Zn_GW. The undoped host's Fermi surface for that many carriers comes from fine k-meshes of its primitive cell, in the same method, at 0 K, and gives the rigid bands' values. The unfolded band's shift and slope at one pair of k-points then give the values with the dopant, and those with the same carriers in a uniform background in its place. Those points lie away from the array's Bragg planes, on HSE06's surface for the nearest of 0.5, 1, 2 or 3 carriers in the cell. An ordered array also slows an orbital just by mixing in the host's states that it folds nearby, as a random alloy wouldn't. So the slope is divided by that which the same mixture of up to 14 of the nearest would have in the rigid bands. The Fermi level and the edges keep the array's repulsion between those states, except among nearly level ones, whose mean is taken. The optical mass is ne²/ε₀ωp², with ωp unscreened, so a measured plasma edge lies lower by about √ε∞. It has no enhancement by phonons. None of these functionals has the carriers' dynamical screening, which narrows a real doped crystal's gap, and only the hybrid has part of their exchange. The absorption edge is the lowest vertical transition that the carriers don't block, whether or not it's allowed, with no excitons or band tails. The band that holds no carriers is taken to shift as its edge does. The array folds host states near the conduction edge onto each other, and the dopant's self-consistent potential mixes them. The scattering potential is the root-mean-square matrix element between those that first become nearly level, about 1.09 eV from the edge and 0.60 Å⁻¹ apart, times the cell's volume. Where a second band is nearly level at the same wavevector, the mean includes the element with it too, which may be zero by symmetry. In the Born approximation the rate of scattering between them goes as its square. It isn't a mobility, and says nothing of scattering between other states. It's left out where the dopant mixes them strongly with further levels. Levels are from the doped cell's valence edge, and their ranges are over the k-points that were run. The dopant's own are the states with over a quarter of their weight on it, within the energies that were looked at.", "known_error": "The masses missed our check against measured plasma energies: for 10 pairs of host and dopant, HSE06's median error was 32%, and the meta-GGAs' 19 to 34%. In HSE06, Mo in In₂O₃ got no mass, and counts as a miss. P in Ge was within 1%, Sn in In₂O₃ about 10% too light, C in GaAs 45% too heavy, and Nb in SrTiO₃ 65% too light. Two labs' masses for Al in ZnO themselves differ by a factor of 1.8. The rise of the absorption edge, or of the Fermi level over the valence edge, missed our check: for 10 donors in oxides and GaN, HSE06's was always above the measured one, by a median of 0.24 eV, or 82%, and the meta-GGAs' by 0.23 to 0.29 eV. It had the right order in 39 of the 41 pairs of one lab's samples that differ by over 0.05 eV. The gap's narrowing by carriers missed our check: for Si in β-Ga₂O₃ and Zn in GaAs, HSE06 gave only about 12% of that inferred from measurements, and the meta-GGAs about 5%. Which of a dopant's carriers are bound, and its own levels, weren't checked against measurements, and one dopant in a cell can't be a mixture of charge states. Mo on 6.25% of In₂O₃'s In sites has no free electrons here in HSE06, though measured Mo-doped films have 2 to 5×10²⁰ cm⁻³. In our tests on F in ZnO and Al in Si, a cutoff of 620 eV with finer grids moved the meta-GGAs' change of gap, Fermi level and mass by at most 1%. For Al in 54 atoms of Si, a finer k-mesh moved HSE06's by 3%, 1% and under 1%. The array's shape matters. For 147 dopants in two shapes of cell, scaled to one concentration, r²SCAN's change of gap differed by a median of 0.012 eV (28% of it), and for one in ten by over 0.04 eV, or more than its own size. Between two shapes of cell, for 120 donors and acceptors in r²SCAN, the dopant's effect on the Fermi level differed by a median of 0.006 eV (2% of its depth), and for one in ten by over 0.04 eV (9%). Its effect on the mass differed by under 4% of the mass for nine in ten.", "r²SCAN, a meta-GGA": {"k_mesh": "3×3×3, through Γ", "spin": "It was run without spin.", "outcome": "Each dopant gives 1 free electron to the host's conduction band, or 7.7×10²⁰ cm⁻³.", "undoped_gap_eV": 1.746, "gap_change_eV": 0.461, "conduction_edge": {"shift_eV": 0.394, "weight_kept_percent": 58, "on_the_dopant_percent": 13.0, "split_between": [{"shift_eV": -0.765, "weight_percent": 40}, {"shift_eV": 0.394, "weight_percent": 58}]}, "valence_edge": {"shift_eV": -0.067, "weight_kept_percent": 86, "on_the_dopant_percent": 0.1}, "free_electrons": {"with_the_dopant": {"fermi_level_above_the_conduction_edge_eV": 0.674, "fermi_level_above_the_valence_edge_eV": 2.881, "absorption_edge's_rise_eV": 1.137, "optical_mass_in_electron_masses": 0.45, "unscreened_plasma_energy_eV": 1.53}, "undoped_in_a_uniform_background": {"gap_change_eV": -0.001, "fermi_level_above_the_conduction_edge_eV": 1.003, "absorption_edge's_rise_eV": 1.003, "optical_mass_in_electron_masses": 0.389, "unscreened_plasma_energy_eV": 1.65}, "undoped_with_rigid_bands": {"fermi_level_above_the_conduction_edge_eV": 1.0, "absorption_edge's_rise_eV": 1.001, "optical_mass_in_electron_masses": 0.39, "optical_mass_by_axis": {"across c": 0.388, "along c": 0.394}, "unscreened_plasma_energy_eV": 1.65, "states_at_the_fermi_level_per_eV_cm3": 1.5e+21}}, "band_at_the_fermi_surface": {"slope_over_the_undoped_band's": 0.87, "with_only_the_seven_nearest_put_down_to_the_array": 0.86, "with_the_array's_own_slowing": 0.81, "weight_kept_percent": 88, "on_the_dopant_percent": 2.4, "mostly_in_its_shell": "s", "on_the_replaced_atom_when_undoped_percent": 0.5}, "scattering_potential_for_electrons_eV_ang3": 160.0, "impurity_bands_in_the_gap": [{"mean_eV": 1.28, "range_eV": [1.05, 1.33], "filled_percent": 100, "on_the_dopant_percent": 28, "on_its_neighbours_percent": 47, "can_hold_electrons": 2}], "dopant's_own_levels": [{"shell": "s", "lies": "in the gap", "mean_eV": 1.29, "range_eV": [1.23, 1.33], "filled_percent": 100, "on_the_dopant_percent": 28}], "energies_looked_at_eV": [-1.1, 5.7], "notes": ["The dopant's effect on the Fermi level's depth is uncertain. Against the uniform background it's -0.33 eV by the sampled k-points, but -0.28 eV by the two cells' own k-meshes, of a depth of 0.67 eV."]}, "TASK, a meta-GGA made for band gaps": {"k_mesh": "3×3×3, through Γ", "spin": "It was run without spin.", "outcome": "Each dopant gives 1 free electron to the host's conduction band, or 7.7×10²⁰ cm⁻³.", "undoped_gap_eV": 2.672, "gap_change_eV": 0.275, "conduction_edge": {"shift_eV": 0.207, "weight_kept_percent": 79, "on_the_dopant_percent": 6.1, "split_between": [{"shift_eV": -1.452, "weight_percent": 20}, {"shift_eV": 0.207, "weight_percent": 79}]}, "valence_edge": {"shift_eV": -0.068, "weight_kept_percent": 86, "on_the_dopant_percent": 0.1}, "free_electrons": {"with_the_dopant": {"fermi_level_above_the_conduction_edge_eV": 0.734, "fermi_level_above_the_valence_edge_eV": 3.681, "absorption_edge's_rise_eV": 1.011, "optical_mass_in_electron_masses": 0.447, "unscreened_plasma_energy_eV": 1.54}, "undoped_in_a_uniform_background": {"gap_change_eV": -0.023, "fermi_level_above_the_conduction_edge_eV": 0.925, "absorption_edge's_rise_eV": 0.905, "optical_mass_in_electron_masses": 0.398, "unscreened_plasma_energy_eV": 1.63}, "undoped_with_rigid_bands": {"fermi_level_above_the_conduction_edge_eV": 0.918, "absorption_edge's_rise_eV": 0.921, "optical_mass_in_electron_masses": 0.401, "optical_mass_by_axis": {"across c": 0.396, "along c": 0.413}, "unscreened_plasma_energy_eV": 1.62, "states_at_the_fermi_level_per_eV_cm3": 1.5e+21}}, "band_at_the_fermi_surface": {"slope_over_the_undoped_band's": 0.9, "with_only_the_seven_nearest_put_down_to_the_array": 0.89, "with_the_array's_own_slowing": 0.85, "weight_kept_percent": 91, "on_the_dopant_percent": 1.7, "mostly_in_its_shell": "s", "on_the_replaced_atom_when_undoped_percent": 0.5}, "scattering_potential_for_electrons_eV_ang3": 140.0, "impurity_bands_in_the_gap": [{"mean_eV": 1.4, "range_eV": [1.29, 1.43], "filled_percent": 100, "on_the_dopant_percent": 30, "on_its_neighbours_percent": 50, "can_hold_electrons": 2}], "dopant's_own_levels": [{"shell": "s", "lies": "in the gap", "mean_eV": 1.4, "range_eV": [1.29, 1.43], "filled_percent": 100, "on_the_dopant_percent": 30}], "energies_looked_at_eV": [-1.2, 6.4], "notes": ["The dopant's effect on the Fermi level's depth is uncertain. Against the uniform background it's -0.19 eV by the sampled k-points, but -0.15 eV by the two cells' own k-meshes, of a depth of 0.73 eV."]}, "LAK, a meta-GGA made for gaps and bonding": {"k_mesh": "3×3×3, through Γ", "spin": "It was run without spin.", "outcome": "Each dopant gives 1 free electron to the host's conduction band, or 7.7×10²⁰ cm⁻³.", "undoped_gap_eV": 1.978, "gap_change_eV": 0.428, "conduction_edge": {"shift_eV": 0.361, "weight_kept_percent": 64, "on_the_dopant_percent": 12.0, "split_between": [{"shift_eV": -0.882, "weight_percent": 35}, {"shift_eV": 0.361, "weight_percent": 64}]}, "valence_edge": {"shift_eV": -0.067, "weight_kept_percent": 86, "on_the_dopant_percent": 0.1}, "free_electrons": {"with_the_dopant": {"fermi_level_above_the_conduction_edge_eV": 0.686, "fermi_level_above_the_valence_edge_eV": 3.092, "absorption_edge's_rise_eV": 1.116, "optical_mass_in_electron_masses": 0.452, "unscreened_plasma_energy_eV": 1.53}, "undoped_in_a_uniform_background": {"gap_change_eV": 0.01, "fermi_level_above_the_conduction_edge_eV": 0.973, "absorption_edge's_rise_eV": 0.984, "optical_mass_in_electron_masses": 0.393, "unscreened_plasma_energy_eV": 1.64}, "undoped_with_rigid_bands": {"fermi_level_above_the_conduction_edge_eV": 0.971, "absorption_edge's_rise_eV": 0.973, "optical_mass_in_electron_masses": 0.393, "optical_mass_by_axis": {"across c": 0.39, "along c": 0.399}, "unscreened_plasma_energy_eV": 1.64, "states_at_the_fermi_level_per_eV_cm3": 1.5e+21}}, "band_at_the_fermi_surface": {"slope_over_the_undoped_band's": 0.87, "with_only_the_seven_nearest_put_down_to_the_array": 0.87, "with_the_array's_own_slowing": 0.82, "weight_kept_percent": 88, "on_the_dopant_percent": 2.4, "mostly_in_its_shell": "s", "on_the_replaced_atom_when_undoped_percent": 0.5}, "scattering_potential_for_electrons_eV_ang3": 160.0, "impurity_bands_in_the_gap": [{"mean_eV": 1.36, "range_eV": [1.16, 1.4], "filled_percent": 100, "on_the_dopant_percent": 30, "on_its_neighbours_percent": 47, "can_hold_electrons": 2}], "dopant's_own_levels": [{"shell": "s", "lies": "in the gap", "mean_eV": 1.36, "range_eV": [1.16, 1.4], "filled_percent": 100, "on_the_dopant_percent": 30}], "energies_looked_at_eV": [-1.1, 5.9], "notes": ["The dopant's effect on the Fermi level's depth is uncertain. Against the uniform background it's -0.29 eV by the sampled k-points, but -0.24 eV by the two cells' own k-meshes, of a depth of 0.69 eV."]}, "no_result": {"HSE06": "It wasn't run in this cell."}, "agreement": "The methods agree on the number of free carriers. At the undoped lattice the gap widens in r²SCAN, TASK and LAK. Against the rigid bands', the optical mass rises in r²SCAN, TASK and LAK."}, "run_times": ["PBEsol relaxation of a doped cell in VASP, 12 runs (28 to 63 atoms): 82 to 406 s each on 8 vCPUs (AMD EPYC, Intel Xeon).", "r²SCAN relaxation of a doped cell in VASP, 16 runs (28 to 112 atoms): 670 to 9,675 s each on 32 vCPUs (AMD EPYC, Intel Xeon).", "r²SCAN relaxation of a doped cell in VASP, 5 runs (28 atoms): 983 to 3,017 s each on 16 vCPUs (AMD EPYC).", "r²SCAN relaxation of a doped cell in VASP (28 atoms): 1,110 s on 8 vCPUs (AMD EPYC).", "r²SCAN bands of the doped cell in VASP (112 atoms): 2,371 s on 32 vCPUs (AMD EPYC).", "r²SCAN bands of the undoped cell in VASP (112 atoms): 1,329 s on 32 vCPUs (Intel Xeon).", "r²SCAN bands of the undoped cell with carriers in a uniform background in VASP (112 atoms): 1,928 s on 32 vCPUs (AMD EPYC).", "TASK bands of the doped cell in VASP (112 atoms): 4,374 s on 32 vCPUs (AMD EPYC).", "TASK bands of the undoped cell in VASP (112 atoms): 3,031 s on 32 vCPUs (AMD EPYC).", "TASK bands of the undoped cell with carriers in a uniform background in VASP (112 atoms): 2,335 s on 32 vCPUs (AMD EPYC).", "LAK bands of the doped cell in VASP (112 atoms): 3,070 s on 32 vCPUs (AMD EPYC).", "LAK bands of the undoped cell in VASP (112 atoms): 1,080 s on 32 vCPUs (Intel Xeon).", "LAK bands of the undoped cell with carriers in a uniform background in VASP (112 atoms): 1,717 s on 32 vCPUs (AMD EPYC).", "r²SCAN stress of the doped cell in VASP (112 atoms): 4,647 s on 32 vCPUs (AMD EPYC).", "r²SCAN stress of the undoped cell in VASP (112 atoms): 1,818 s on 32 vCPUs (AMD EPYC)."]}